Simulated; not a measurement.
{"material": "amorphous Sn₀.₅Ti₀.₅O₁.₄₅N₀.₃₆ on GaN", "family": "amorphous insulators on GaN and silicon carbide", "design": {"channel": "GaN", "host": "Ti", "guest": "Sn", "share": 0.5, "nitrogen": 0.2}, "what": "one periodic stack of amorphous Sn₀.₅Ti₀.₅O₁.₄₅N₀.₃₆ and GaN(0001), with two interfaces", "formula": "Ga120Sn20Ti20H18N136O65", "method": "Quenched from the melt with the learned potential PET-MAD, and partly relaxed in r²SCAN with the channel's inner planes held. The barriers use this stack's line-up, HSE06 edges for the channel, and dielectric-dependent PBE0 edges for the vibrating glass. The channel is two mirrored halves, whose backs are capped with hydrogen and face each other across a gap.", "check_against_measurements": {"summary": "Barriers for holes were compared with 18 photoemission values from three groups, mostly of simple oxides on GaN. A change of insulator within one group's values was 0.63 eV off, against 1.03 eV for predicting no change, but among the metal oxides alone it was hardly better than predicting no change. Barriers for electrons failed the same check (1.6 eV off, no better than no change), and oxynitrides, the interface's own dipole and the other properties are unchecked.", "properties": {"barrier for holes": {"bar": "missed, with an error in a change of 0.63 eV, where 0.5 was allowed and predicting no change gives 1.03", "least_change_taken_as_resolved": "0.65 eV"}}, "failed": {"barrier for electrons": "an error in a change of 1.63 eV, against a bar of 0.50 and 1.60 for predicting no change"}}, "known_limit": "Against 12 measured cases on GaN and SiC, ten of this method's conduction edges were within about 0.8 eV, as often high as low. MgO's was about 3 eV too low, and that of an oxide of Al and Ti 1.5 eV too high. So a change in the barrier for electrons between insulators was no better than predicting none.", "caveats": ["By our own rule, a cell is partly crystallised if its cations' strongest Bragg peak is over half a perfect crystal's. Glassy ones have 0.15 to 0.4 of it, and some lie between.", "The hybrid's gaps of these glasses can miss those of real films by about 2 eV either way. Silica's is 9.9 eV against a measured 8.9 (Afanas'ev and Stesmans, 2000), and MgO's barriers on GaN are 2.3 eV for holes and 0.1 for electrons, against a measured 1.2 and 2.8 (Supardan and colleagues, 2019)."], "against_photoemission": "This very pair wasn't compared. In the check's TiO₂ on GaN, the insulator's conduction edge over the channel's valence edge is 0.53 eV above one group's measured value, and the barrier for holes is 0.34 eV above one group's measured value. Nitrogen moves the valence edge, and this design may miss by another amount.", "quench_ps": 13.8, "partly_crystallised": false, "strongest_bragg_peak_of_the_cations": 0.238, "barriers_ev": {"electrons": 0.367, "holes": -0.261}, "r2scan_gap_at_one_k_point_ev": 1.167, "largest_force_left_ev_angstrom": 0.368, "structure_from_learned_potential": {"lattice_angstrom": [[9.567, 5.524, 0.0], [-9.567, 5.524, 0.0], [0.0, 0.0, 48.858]], "sites_fractional": [["Ga", 0.001, 0.5013, 0.5724], ["Ga", 0.1666, 0.8364, 0.5745], ["Ga", 0.0016, 0.0028, 0.5739], ["Ga", 0.1715, 0.3377, 0.5751], ["Ga", 0.3335, 0.6682, 0.5726], ["Ga", 0.333, 0.1693, 0.5756], ["Ga", 0.5013, 0.5045, 0.5738], ["Ga", 0.668, 0.8383, 0.5724], ["Ga", 0.499, 0.0032, 0.5738], ["Ga", 0.6659, 0.3341, 0.5733], ["Ga", 0.8345, 0.6693, 0.5734], ["Ga", 0.8327, 0.1678, 0.5736], ["N", 0.1662, 0.67, 0.5609], ["N", 0.3326, 0.0032, 0.5612], ["N", 0.1695, 0.1718, 0.5613], ["N", 0.3346, 0.503, 0.5602], ["N", 0.4985, 0.8366, 0.5605], ["N", 0.4996, 0.336, 0.5615], ["N", 0.6681, 0.6705, 0.5609], ["N", 0.8351, 0.0032, 0.5606], ["N", 0.6651, 0.1672, 0.5603], ["N", 0.8335, 0.5005, 0.5609], ["N", 0.0014, 0.8349, 0.5608], ["N", 0.0024, 0.3335, 0.5613], ["Ga", 0.1667, 0.6677, 0.5209], ["Ga", 0.3332, 0.0007, 0.5213], ["Ga", 0.1675, 0.1678, 0.5215], ["Ga", 0.3332, 0.4999, 0.5208], ["Ga", 0.4997, 0.834, 0.5207], ["Ga", 0.4994, 0.3332, 0.5214], ["Ga", 0.6667, 0.6669, 0.5209], ["Ga", 0.834, 0.0006, 0.5209], ["Ga", 0.6663, 0.1664, 0.5208], ["Ga", 0.8331, 0.4999, 0.5209], ["Ga", 0.0005, 0.8337, 0.5211], ["Ga", 0.0008, 0.3328, 0.5212], ["N", 0.0, 0.5, 0.508], ["N", 0.1667, 0.8333, 0.508], ["N", 0.0, 0.0, 0.508], ["N", 0.1667, 0.3333, 0.508], ["N", 0.3333, 0.6667, 0.508], ["N", 0.3333, 0.1667, 0.508], ["N", 0.5, 0.5, 0.508], ["N", 0.6667, 0.8333, 0.508], ["N", 0.5, 0.0, 0.508], ["N", 0.6667, 0.3333, 0.508], ["N", 0.8333, 0.6667, 0.508], ["N", 0.8333, 0.1667, 0.508], ["Ga", 0.0, 0.5, 0.468], ["Ga", 0.1667, 0.8333, 0.468], ["Ga", 0.0, 0.0, 0.468], ["Ga", 0.1667, 0.3333, 0.468], ["Ga", 0.3333, 0.6667, 0.468], ["Ga", 0.3333, 0.1667, 0.468], ["Ga", 0.5, 0.5, 0.468], ["Ga", 0.6667, 0.8333, 0.468], ["Ga", 0.5, 0.0, 0.468], ["Ga", 0.6667, 0.3333, 0.468], ["Ga", 0.8333, 0.6667, 0.468], ["Ga", 0.8333, 0.1667, 0.468], ["N", 0.1667, 0.6667, 0.4548], ["N", 0.3333, 1.0, 0.4548], ["N", 0.1667, 0.1667, 0.4548], ["N", 0.3333, 0.5, 0.4548], ["N", 0.5, 0.8333, 0.4548], ["N", 0.5, 0.3333, 0.4548], ["N", 0.6667, 0.6667, 0.4548], ["N", 0.8333, 1.0, 0.4548], ["N", 0.6667, 0.1667, 0.4548], ["N", 0.8333, 0.5, 0.4548], ["N", 0.0, 0.8333, 0.4548], ["N", 1.0, 0.3333, 0.4548], ["Ga", 0.1667, 0.6667, 0.4148], ["Ga", 0.3333, 1.0, 0.4148], ["Ga", 0.1667, 0.1667, 0.4148], ["Ga", 0.3333, 0.5, 0.4148], ["Ga", 0.5, 0.8333, 0.4148], ["Ga", 0.5, 0.3333, 0.4148], ["Ga", 0.6667, 0.6667, 0.4148], ["Ga", 0.8333, 1.0, 0.4148], ["Ga", 0.6667, 0.1667, 0.4148], ["Ga", 0.8333, 0.5, 0.4148], ["Ga", 0.0, 0.8333, 0.4148], ["Ga", 1.0, 0.3333, 0.4148], ["N", 0.0, 0.5, 0.4017], ["N", 0.1667, 0.8333, 0.4017], ["N", 0.0, 0.0, 0.4017], ["N", 0.1667, 0.3333, 0.4017], ["N", 0.3333, 0.6667, 0.4017], ["N", 0.3333, 0.1667, 0.4017], ["N", 0.5, 0.5, 0.4017], ["N", 0.6667, 0.8333, 0.4017], ["N", 0.5, 0.0, 0.4017], ["N", 0.6667, 0.3333, 0.4017], ["N", 0.8333, 0.6667, 0.4017], ["N", 0.8333, 0.1667, 0.4017], ["Ga", 0.0, 0.5, 0.3616], ["Ga", 0.1667, 0.8333, 0.3616], ["Ga", 0.0, 0.0, 0.3616], ["Ga", 0.1667, 0.3333, 0.3616], ["Ga", 0.3333, 0.6667, 0.3616], ["Ga", 0.3333, 0.1667, 0.3616], ["Ga", 0.5, 0.5, 0.3616], ["Ga", 0.6667, 0.8333, 0.3616], ["Ga", 0.5, 0.0, 0.3616], ["Ga", 0.6667, 0.3333, 0.3616], ["Ga", 0.8333, 0.6667, 0.3616], ["Ga", 0.8333, 0.1667, 0.3616], ["N", 0.1667, 0.6667, 0.3485], ["N", 0.3333, 1.0, 0.3485], ["N", 0.1667, 0.1667, 0.3485], ["N", 0.3333, 0.5, 0.3485], ["N", 0.5, 0.8333, 0.3485], ["N", 0.5, 0.3333, 0.3485], ["N", 0.6667, 0.6667, 0.3485], ["N", 0.8333, 1.0, 0.3485], ["N", 0.6667, 0.1667, 0.3485], ["N", 0.8333, 0.5, 0.3485], ["N", 0.0, 0.8333, 0.3485], ["N", 1.0, 0.3333, 0.3485], ["H", 0.3333, 1.0, 0.3277], ["H", 0.1667, 0.1667, 0.3277], ["H", 0.3333, 0.5, 0.3277], ["H", 0.5, 0.8333, 0.3277], ["H", 0.6667, 0.6667, 0.3277], ["H", 0.6667, 0.1667, 0.3277], ["H", 0.8333, 0.5, 0.3277], ["H", 0.0, 0.8333, 0.3277], ["H", 1.0, 0.3333, 0.3277], ["Ga", 0.9992, 0.5015, 0.9975], ["Ga", 0.165, 0.8321, 0.0021], ["Ga", 0.0006, 0.0012, 0.0001], ["Ga", 0.1639, 0.3293, 0.0004], ["Ga", 0.3335, 0.6648, 0.0014], ["Ga", 0.3285, 0.1655, 0.9996], ["Ga", 0.5024, 0.4999, 0.9999], ["Ga", 0.6643, 0.8297, 0.0025], ["Ga", 0.4961, 0.0036, 0.9975], ["Ga", 0.6683, 0.332, 0.0045], ["Ga", 0.8321, 0.6655, 0.9985], ["Ga", 0.8275, 0.1636, 0.999], ["N", 0.1656, 0.6643, 0.0132], ["N", 0.3331, 0.0008, 0.013], ["N", 0.1641, 0.1649, 0.014], ["N", 0.3332, 0.4975, 0.0132], ["N", 0.4978, 0.8374, 0.012], ["N", 0.497, 0.33, 0.0133], ["N", 0.667, 0.6643, 0.014], ["N", 0.8335, 0.0014, 0.0131], ["N", 0.6626, 0.1602, 0.0134], ["N", 0.837, 0.5027, 0.0137], ["N", 0.9972, 0.8329, 0.0124], ["N", 0.9953, 0.3315, 0.0112], ["Ga", 0.166, 0.6655, 0.0531], ["Ga", 0.3343, 0.0007, 0.053], ["Ga", 0.1665, 0.1663, 0.0534], ["Ga", 0.3337, 0.4994, 0.0531], ["Ga", 0.4995, 0.8347, 0.0528], ["Ga", 0.4986, 0.3328, 0.0533], ["Ga", 0.6671, 0.6657, 0.0534], ["Ga", 0.8342, 0.001, 0.0531], ["Ga", 0.666, 0.1644, 0.0534], ["Ga", 0.8355, 0.5019, 0.0532], ["Ga", 0.9988, 0.8331, 0.0529], ["Ga", 0.9991, 0.3334, 0.0522], ["N", 0.0, 0.5, 0.0663], ["N", 0.1667, 0.8333, 0.0663], ["N", 0.0, 0.0, 0.0663], ["N", 0.1667, 0.3333, 0.0663], ["N", 0.3333, 0.6667, 0.0663], ["N", 0.3333, 0.1667, 0.0663], ["N", 0.5, 0.5, 0.0663], ["N", 0.6667, 0.8333, 0.0663], ["N", 0.5, 0.0, 0.0663], ["N", 0.6667, 0.3333, 0.0663], ["N", 0.8333, 0.6667, 0.0663], ["N", 0.8333, 0.1667, 0.0663], ["Ga", 0.0, 0.5, 0.1063], ["Ga", 0.1667, 0.8333, 0.1063], ["Ga", 0.0, 0.0, 0.1063], ["Ga", 0.1667, 0.3333, 0.1063], ["Ga", 0.3333, 0.6667, 0.1063], ["Ga", 0.3333, 0.1667, 0.1063], ["Ga", 0.5, 0.5, 0.1063], ["Ga", 0.6667, 0.8333, 0.1063], ["Ga", 0.5, 0.0, 0.1063], ["Ga", 0.6667, 0.3333, 0.1063], ["Ga", 0.8333, 0.6667, 0.1063], ["Ga", 0.8333, 0.1667, 0.1063], ["N", 0.1667, 0.6667, 0.1194], ["N", 0.3333, 1.0, 0.1194], ["N", 0.1667, 0.1667, 0.1194], ["N", 0.3333, 0.5, 0.1194], ["N", 0.5, 0.8333, 0.1194], ["N", 0.5, 0.3333, 0.1194], ["N", 0.6667, 0.6667, 0.1194], ["N", 0.8333, 1.0, 0.1194], ["N", 0.6667, 0.1667, 0.1194], ["N", 0.8333, 0.5, 0.1194], ["N", 0.0, 0.8333, 0.1194], ["N", 1.0, 0.3333, 0.1194], ["Ga", 0.1667, 0.6667, 0.1595], ["Ga", 0.3333, 1.0, 0.1595], ["Ga", 0.1667, 0.1667, 0.1595], ["Ga", 0.3333, 0.5, 0.1595], ["Ga", 0.5, 0.8333, 0.1595], ["Ga", 0.5, 0.3333, 0.1595], ["Ga", 0.6667, 0.6667, 0.1595], ["Ga", 0.8333, 1.0, 0.1595], ["Ga", 0.6667, 0.1667, 0.1595], ["Ga", 0.8333, 0.5, 0.1595], ["Ga", 0.0, 0.8333, 0.1595], ["Ga", 1.0, 0.3333, 0.1595], ["N", 0.0, 0.5, 0.1726], ["N", 0.1667, 0.8333, 0.1726], ["N", 0.0, 0.0, 0.1726], ["N", 0.1667, 0.3333, 0.1726], ["N", 0.3333, 0.6667, 0.1726], ["N", 0.3333, 0.1667, 0.1726], ["N", 0.5, 0.5, 0.1726], ["N", 0.6667, 0.8333, 0.1726], ["N", 0.5, 0.0, 0.1726], ["N", 0.6667, 0.3333, 0.1726], ["N", 0.8333, 0.6667, 0.1726], ["N", 0.8333, 0.1667, 0.1726], ["Ga", 0.0, 0.5, 0.2126], ["Ga", 0.1667, 0.8333, 0.2126], ["Ga", 0.0, 0.0, 0.2126], ["Ga", 0.1667, 0.3333, 0.2126], ["Ga", 0.3333, 0.6667, 0.2126], ["Ga", 0.3333, 0.1667, 0.2126], ["Ga", 0.5, 0.5, 0.2126], ["Ga", 0.6667, 0.8333, 0.2126], ["Ga", 0.5, 0.0, 0.2126], ["Ga", 0.6667, 0.3333, 0.2126], ["Ga", 0.8333, 0.6667, 0.2126], ["Ga", 0.8333, 0.1667, 0.2126], ["N", 0.1667, 0.6667, 0.2257], ["N", 0.3333, 1.0, 0.2257], ["N", 0.1667, 0.1667, 0.2257], ["N", 0.3333, 0.5, 0.2257], ["N", 0.5, 0.8333, 0.2257], ["N", 0.5, 0.3333, 0.2257], ["N", 0.6667, 0.6667, 0.2257], ["N", 0.8333, 1.0, 0.2257], ["N", 0.6667, 0.1667, 0.2257], ["N", 0.8333, 0.5, 0.2257], ["N", 0.0, 0.8333, 0.2257], ["N", 1.0, 0.3333, 0.2257], ["H", 0.3333, 1.0, 0.2466], ["H", 0.1667, 0.1667, 0.2466], ["H", 0.3333, 0.5, 0.2466], ["H", 0.5, 0.8333, 0.2466], ["H", 0.6667, 0.6667, 0.2466], ["H", 0.6667, 0.1667, 0.2466], ["H", 0.8333, 0.5, 0.2466], ["H", 0.0, 0.8333, 0.2466], ["H", 1.0, 0.3333, 0.2466], ["Sn", 0.14, 0.3522, 0.8936], ["Ti", 0.0732, 0.2682, 0.7795], ["N", 0.6763, 0.7006, 0.6546], ["N", 0.052, 0.2777, 0.7044], ["Sn", 0.8253, 0.0718, 0.8911], ["Ti", 0.8316, 0.6579, 0.6461], ["O", 0.7606, 0.9027, 0.914], ["N", 0.3325, 0.1702, 0.6151], ["O", 0.2713, 0.8285, 0.9182], ["Ti", 0.3692, 0.494, 0.7387], ["N", 0.6778, 0.1115, 0.8068], ["Ti", 0.2894, 0.974, 0.9405], ["O", 0.9672, 0.6709, 0.7384], ["N", 0.9456, 0.2761, 0.8103], ["N", 0.668, 0.5794, 0.8104], ["O", 0.8434, 0.464, 0.7942], ["O", 0.49, 0.0036, 0.6128], ["O", 0.1949, 0.0331, 0.9177], ["Ti", 0.816, 0.297, 0.786], ["O", 0.212, 0.4178, 0.7981], ["Sn", 0.504, 0.1796, 0.6367], ["O", 0.0826, 0.9765, 0.7492], ["O", 0.6458, 0.3464, 0.9169], ["O", 0.2414, 0.5611, 0.7514], ["O", 0.0207, 0.0934, 0.8014], ["N", 0.5089, 0.841, 0.6534], ["O", 0.78, 0.7592, 0.7576], ["O", 0.4961, 0.5199, 0.6113], ["O", 0.1812, 0.8504, 0.6131], ["Sn", 0.182, 0.6606, 0.9414], ["O", 0.6648, 0.3234, 0.6112], ["O", 0.5125, 0.1312, 0.7055], ["O", 0.0082, 0.4857, 0.6105], ["N", 0.4363, 0.4168, 0.712], ["Sn", 0.7754, 0.0909, 0.7316], ["O", 0.441, 0.7693, 0.7909], ["N", 0.5105, 0.4958, 0.9611], ["O", 0.8042, 0.165, 0.6107], ["O", 0.179, 0.8272, 0.9644], ["Ti", 0.8118, 0.9718, 0.9478], ["O", 0.1422, 0.6856, 0.7817], ["O", 0.695, 0.3353, 0.9675], ["Sn", 0.9968, 0.6457, 0.8163], ["O", 0.163, 0.1809, 0.6561], ["O", 0.6799, 0.8322, 0.9654], ["Ti", 0.7858, 0.6172, 0.7321], ["O", 0.4828, 0.0408, 0.9571], ["O", 0.979, 0.0156, 0.6944], ["O", 0.8239, 0.0177, 0.6546], ["O", 0.3127, 0.9831, 0.6591], ["Ti", 0.5328, 0.6848, 0.6339], ["Sn", 0.3273, 0.8255, 0.6357], ["Sn", 0.5258, 0.0045, 0.7788], ["O", 0.0318, 0.4104, 0.8686], ["O", 0.1776, 0.2999, 0.8535], ["Sn", 0.8316, 0.341, 0.6344], ["O", 0.3337, 0.6482, 0.9631], ["O", 0.0182, 0.5122, 0.9597], ["O", 0.8347, 0.6612, 0.6105], ["O", 0.3449, 0.9819, 0.7706], ["Ti", 0.3322, 0.0045, 0.6993], ["N", 0.8678, 0.0509, 0.8522], ["O", 0.2062, 0.3767, 0.6129], ["Sn", 0.341, 0.4814, 0.9441], ["O", 0.1903, 0.6448, 0.6551], ["N", 0.4977, 0.3248, 0.6634], ["Ti", 0.9353, 0.9247, 0.7766], ["O", 0.6464, 0.8496, 0.6097], ["O", 0.7021, 0.9305, 0.7025], ["O", 0.4922, 0.5605, 0.7667], ["O", 0.6848, 0.4326, 0.7215], ["O", 0.0126, 0.8276, 0.7907], ["N", 0.4542, 0.6512, 0.7124], ["Ti", 0.8217, 0.0715, 0.817], ["Sn", 0.6629, 0.1933, 0.9378], ["O", 0.9924, 0.0195, 0.9613], ["Ti", 0.5165, 0.3062, 0.7024], ["Sn", 0.6085, 0.763, 0.7719], ["Ti", 0.812, 0.8627, 0.6834], ["O", 0.6865, 0.1227, 0.9023], ["O", 0.1815, 0.3169, 0.963], ["Sn", 0.1182, 0.1379, 0.7243], ["O", 0.7855, 0.1277, 0.9599], ["N", 0.6612, 0.605, 0.8317], ["Sn", 0.0783, 0.0763, 0.8478], ["O", 0.0058, 0.0063, 0.6104], ["O", 0.2307, 0.5329, 0.9163], ["Ti", 0.9943, 0.176, 0.6673], ["O", 0.2888, 0.3276, 0.9149], ["O", 0.2836, 0.1268, 0.9628], ["N", 0.7464, 0.6945, 0.7022], ["O", 0.6893, 0.1826, 0.7551], ["Ti", 0.2599, 0.6136, 0.7894], ["O", 0.8399, 0.5015, 0.6551], ["O", 0.2852, 0.1363, 0.7073], ["Ti", 0.5276, 0.5756, 0.6892], ["Sn", 0.6719, 0.4816, 0.9458], ["Ti", 0.157, 0.504, 0.6327], ["Sn", 0.1394, 0.996, 0.6351], ["Ti", 0.0939, 0.3965, 0.8352], ["O", 0.3843, 0.5274, 0.6574], ["Sn", 0.4823, 0.8404, 0.6988], ["O", 0.2125, 0.2985, 0.7519], ["O", 0.8307, 0.6495, 0.9609], ["O", 0.7627, 0.8968, 0.7971], ["Ti", 0.6742, 0.0002, 0.6351], ["O", 0.9686, 0.3381, 0.7594], ["O", 0.0064, 0.339, 0.651], ["Sn", 0.1483, 0.8372, 0.7571], ["O", 0.6035, 0.9185, 0.7508], ["O", 0.1704, 0.5826, 0.8243], ["N", 0.0107, 0.1662, 0.9117], ["O", 0.9756, 0.8345, 0.6569], ["Sn", 0.0568, 0.4979, 0.7274], ["O", 0.9322, 0.083, 0.7524], ["O", 0.2291, 0.853, 0.7196], ["N", 0.9171, 0.2204, 0.7003], ["Sn", 0.3497, 0.3471, 0.6375], ["O", 0.321, 0.6655, 0.6106], ["O", 0.6669, 0.1618, 0.653], ["Ti", 0.154, 0.1509, 0.9367]]}, "structure_after_r2scan": {"lattice_angstrom": [[9.567, 5.524, 0.0], [-9.567, 5.524, 0.0], [0.0, 0.0, 48.858]], "sites_fractional": [["Ga", 0.0017, 0.5002, 0.573], ["Ga", 0.167, 0.8352, 0.575], ["Ga", 0.0021, 0.0014, 0.5742], ["Ga", 0.1719, 0.3366, 0.5754], ["Ga", 0.3339, 0.6666, 0.5728], ["Ga", 0.3333, 0.1676, 0.5759], ["Ga", 0.5019, 0.5029, 0.5742], ["Ga", 0.6689, 0.837, 0.5729], ["Ga", 0.4998, 0.0019, 0.574], ["Ga", 0.6669, 0.3332, 0.5736], ["Ga", 0.8356, 0.6684, 0.5735], ["Ga", 0.8335, 0.1668, 0.574], ["N", 0.1666, 0.6688, 0.5612], ["N", 0.3333, 0.0019, 0.5614], ["N", 0.17, 0.1708, 0.5616], ["N", 0.3352, 0.5017, 0.5604], ["N", 0.4995, 0.8355, 0.5608], ["N", 0.5004, 0.3346, 0.5617], ["N", 0.6687, 0.6693, 0.5611], ["N", 0.8358, 0.0023, 0.5609], ["N", 0.6661, 0.1663, 0.5606], ["N", 0.8344, 0.4993, 0.5611], ["N", 0.0024, 0.834, 0.5609], ["N", 0.0031, 0.3328, 0.5615], ["Ga", 0.1666, 0.6676, 0.5211], ["Ga", 0.3333, 0.0006, 0.5215], ["Ga", 0.1676, 0.1678, 0.5217], ["Ga", 0.3333, 0.4997, 0.521], ["Ga", 0.4998, 0.834, 0.521], ["Ga", 0.4995, 0.3331, 0.5216], ["Ga", 0.6668, 0.6668, 0.5211], ["Ga", 0.8341, 0.0006, 0.5211], ["Ga", 0.6664, 0.1663, 0.521], ["Ga", 0.8333, 0.4998, 0.5211], ["Ga", 0.0008, 0.8336, 0.5212], ["Ga", 0.0009, 0.3328, 0.5214], ["N", 0.0, 0.5, 0.508], ["N", 0.1667, 0.8333, 0.508], ["N", 0.0, 0.0, 0.508], ["N", 0.1667, 0.3333, 0.508], ["N", 0.3333, 0.6667, 0.508], ["N", 0.3333, 0.1667, 0.508], ["N", 0.5, 0.5, 0.508], ["N", 0.6667, 0.8333, 0.508], ["N", 0.5, 0.0, 0.508], ["N", 0.6667, 0.3333, 0.508], ["N", 0.8333, 0.6667, 0.508], ["N", 0.8333, 0.1667, 0.508], ["Ga", 0.0, 0.5, 0.468], ["Ga", 0.1667, 0.8333, 0.468], ["Ga", 0.0, 0.0, 0.468], ["Ga", 0.1667, 0.3333, 0.468], ["Ga", 0.3333, 0.6667, 0.468], ["Ga", 0.3333, 0.1667, 0.468], ["Ga", 0.5, 0.5, 0.468], ["Ga", 0.6667, 0.8333, 0.468], ["Ga", 0.5, 0.0, 0.468], ["Ga", 0.6667, 0.3333, 0.468], ["Ga", 0.8333, 0.6667, 0.468], ["Ga", 0.8333, 0.1667, 0.468], ["N", 0.1667, 0.6667, 0.4548], ["N", 0.3333, 1.0, 0.4548], ["N", 0.1667, 0.1667, 0.4548], ["N", 0.3333, 0.5, 0.4548], ["N", 0.5, 0.8333, 0.4548], ["N", 0.5, 0.3333, 0.4548], ["N", 0.6667, 0.6667, 0.4548], ["N", 0.8333, 1.0, 0.4548], ["N", 0.6667, 0.1667, 0.4548], ["N", 0.8333, 0.5, 0.4548], ["N", 0.0, 0.8333, 0.4548], ["N", 1.0, 0.3333, 0.4548], ["Ga", 0.1667, 0.6667, 0.4148], ["Ga", 0.3333, 1.0, 0.4148], ["Ga", 0.1667, 0.1667, 0.4148], ["Ga", 0.3333, 0.5, 0.4148], ["Ga", 0.5, 0.8333, 0.4148], ["Ga", 0.5, 0.3333, 0.4148], ["Ga", 0.6667, 0.6667, 0.4148], ["Ga", 0.8333, 1.0, 0.4148], ["Ga", 0.6667, 0.1667, 0.4148], ["Ga", 0.8333, 0.5, 0.4148], ["Ga", 0.0, 0.8333, 0.4148], ["Ga", 1.0, 0.3333, 0.4148], ["N", 0.0, 0.5, 0.4017], ["N", 0.1667, 0.8333, 0.4017], ["N", 0.0, 0.0, 0.4017], ["N", 0.1667, 0.3333, 0.4017], ["N", 0.3333, 0.6667, 0.4017], ["N", 0.3333, 0.1667, 0.4017], ["N", 0.5, 0.5, 0.4017], ["N", 0.6667, 0.8333, 0.4017], ["N", 0.5, 0.0, 0.4017], ["N", 0.6667, 0.3333, 0.4017], ["N", 0.8333, 0.6667, 0.4017], ["N", 0.8333, 0.1667, 0.4017], ["Ga", 0.0, 0.5, 0.3616], ["Ga", 0.1667, 0.8333, 0.3616], ["Ga", 0.0, 0.0, 0.3616], ["Ga", 0.1667, 0.3333, 0.3616], ["Ga", 0.3333, 0.6667, 0.3616], ["Ga", 0.3333, 0.1667, 0.3616], ["Ga", 0.5, 0.5, 0.3616], ["Ga", 0.6667, 0.8333, 0.3616], ["Ga", 0.5, 0.0, 0.3616], ["Ga", 0.6667, 0.3333, 0.3616], ["Ga", 0.8333, 0.6667, 0.3616], ["Ga", 0.8333, 0.1667, 0.3616], ["N", 0.1667, 0.6667, 0.3485], ["N", 0.3333, 1.0, 0.3485], ["N", 0.1667, 0.1667, 0.3485], ["N", 0.3333, 0.5, 0.3485], ["N", 0.5, 0.8333, 0.3485], ["N", 0.5, 0.3333, 0.3485], ["N", 0.6667, 0.6667, 0.3485], ["N", 0.8333, 1.0, 0.3485], ["N", 0.6667, 0.1667, 0.3485], ["N", 0.8333, 0.5, 0.3485], ["N", 0.0, 0.8333, 0.3485], ["N", 1.0, 0.3333, 0.3485], ["H", 0.3333, 1.0, 0.3277], ["H", 0.1667, 0.1667, 0.3277], ["H", 0.3333, 0.5, 0.3277], ["H", 0.5, 0.8333, 0.3277], ["H", 0.6667, 0.6667, 0.3277], ["H", 0.6667, 0.1667, 0.3277], ["H", 0.8333, 0.5, 0.3277], ["H", 0.0, 0.8333, 0.3277], ["H", 1.0, 0.3333, 0.3277], ["Ga", 0.0008, 0.5025, 0.9976], ["Ga", 0.1666, 0.8329, 0.0019], ["Ga", 0.0012, 0.0019, 0.0001], ["Ga", 0.1656, 0.3299, 0.0006], ["Ga", 0.3343, 0.6653, 0.0013], ["Ga", 0.3292, 0.1649, 0.9997], ["Ga", 0.5031, 0.5006, 0.9998], ["Ga", 0.6662, 0.8312, 0.0021], ["Ga", 0.4977, 0.005, 0.9973], ["Ga", 0.6692, 0.3327, 0.0045], ["Ga", 0.8329, 0.6657, 0.9986], ["Ga", 0.8289, 0.1644, 0.9993], ["N", 0.1669, 0.665, 0.0134], ["N", 0.3345, 0.0009, 0.0132], ["N", 0.1652, 0.165, 0.0141], ["N", 0.3345, 0.4983, 0.0133], ["N", 0.4992, 0.8379, 0.0119], ["N", 0.4978, 0.3306, 0.0132], ["N", 0.6679, 0.6653, 0.0139], ["N", 0.8347, 0.0023, 0.0134], ["N", 0.6639, 0.1613, 0.0136], ["N", 0.8382, 0.5032, 0.0138], ["N", 0.9985, 0.8335, 0.0123], ["N", 0.9971, 0.3325, 0.0114], ["Ga", 0.1661, 0.6657, 0.0531], ["Ga", 0.3345, 0.0007, 0.053], ["Ga", 0.1665, 0.1663, 0.0534], ["Ga", 0.3338, 0.4995, 0.0532], ["Ga", 0.4997, 0.8349, 0.0527], ["Ga", 0.4986, 0.3329, 0.0532], ["Ga", 0.6672, 0.6659, 0.0533], ["Ga", 0.8343, 0.0011, 0.0532], ["Ga", 0.666, 0.1645, 0.0534], ["Ga", 0.8357, 0.502, 0.0532], ["Ga", 0.999, 0.8332, 0.0528], ["Ga", 0.9993, 0.3336, 0.0522], ["N", 0.0, 0.5, 0.0663], ["N", 0.1667, 0.8333, 0.0663], ["N", 0.0, 0.0, 0.0663], ["N", 0.1667, 0.3333, 0.0663], ["N", 0.3333, 0.6667, 0.0663], ["N", 0.3333, 0.1667, 0.0663], ["N", 0.5, 0.5, 0.0663], ["N", 0.6667, 0.8333, 0.0663], ["N", 0.5, 0.0, 0.0663], ["N", 0.6667, 0.3333, 0.0663], ["N", 0.8333, 0.6667, 0.0663], ["N", 0.8333, 0.1667, 0.0663], ["Ga", 0.0, 0.5, 0.1063], ["Ga", 0.1667, 0.8333, 0.1063], ["Ga", 0.0, 0.0, 0.1063], ["Ga", 0.1667, 0.3333, 0.1063], ["Ga", 0.3333, 0.6667, 0.1063], ["Ga", 0.3333, 0.1667, 0.1063], ["Ga", 0.5, 0.5, 0.1063], ["Ga", 0.6667, 0.8333, 0.1063], ["Ga", 0.5, 0.0, 0.1063], ["Ga", 0.6667, 0.3333, 0.1063], ["Ga", 0.8333, 0.6667, 0.1063], ["Ga", 0.8333, 0.1667, 0.1063], ["N", 0.1667, 0.6667, 0.1194], ["N", 0.3333, 1.0, 0.1194], ["N", 0.1667, 0.1667, 0.1194], ["N", 0.3333, 0.5, 0.1194], ["N", 0.5, 0.8333, 0.1194], ["N", 0.5, 0.3333, 0.1194], ["N", 0.6667, 0.6667, 0.1194], ["N", 0.8333, 1.0, 0.1194], ["N", 0.6667, 0.1667, 0.1194], ["N", 0.8333, 0.5, 0.1194], ["N", 0.0, 0.8333, 0.1194], ["N", 1.0, 0.3333, 0.1194], ["Ga", 0.1667, 0.6667, 0.1595], ["Ga", 0.3333, 1.0, 0.1595], ["Ga", 0.1667, 0.1667, 0.1595], ["Ga", 0.3333, 0.5, 0.1595], ["Ga", 0.5, 0.8333, 0.1595], ["Ga", 0.5, 0.3333, 0.1595], ["Ga", 0.6667, 0.6667, 0.1595], ["Ga", 0.8333, 1.0, 0.1595], ["Ga", 0.6667, 0.1667, 0.1595], ["Ga", 0.8333, 0.5, 0.1595], ["Ga", 0.0, 0.8333, 0.1595], ["Ga", 1.0, 0.3333, 0.1595], ["N", 0.0, 0.5, 0.1726], ["N", 0.1667, 0.8333, 0.1726], ["N", 0.0, 0.0, 0.1726], ["N", 0.1667, 0.3333, 0.1726], ["N", 0.3333, 0.6667, 0.1726], ["N", 0.3333, 0.1667, 0.1726], ["N", 0.5, 0.5, 0.1726], ["N", 0.6667, 0.8333, 0.1726], ["N", 0.5, 0.0, 0.1726], ["N", 0.6667, 0.3333, 0.1726], ["N", 0.8333, 0.6667, 0.1726], ["N", 0.8333, 0.1667, 0.1726], ["Ga", 0.0, 0.5, 0.2126], ["Ga", 0.1667, 0.8333, 0.2126], ["Ga", 0.0, 0.0, 0.2126], ["Ga", 0.1667, 0.3333, 0.2126], ["Ga", 0.3333, 0.6667, 0.2126], ["Ga", 0.3333, 0.1667, 0.2126], ["Ga", 0.5, 0.5, 0.2126], ["Ga", 0.6667, 0.8333, 0.2126], ["Ga", 0.5, 0.0, 0.2126], ["Ga", 0.6667, 0.3333, 0.2126], ["Ga", 0.8333, 0.6667, 0.2126], ["Ga", 0.8333, 0.1667, 0.2126], ["N", 0.1667, 0.6667, 0.2257], ["N", 0.3333, 1.0, 0.2257], ["N", 0.1667, 0.1667, 0.2257], ["N", 0.3333, 0.5, 0.2257], ["N", 0.5, 0.8333, 0.2257], ["N", 0.5, 0.3333, 0.2257], ["N", 0.6667, 0.6667, 0.2257], ["N", 0.8333, 1.0, 0.2257], ["N", 0.6667, 0.1667, 0.2257], ["N", 0.8333, 0.5, 0.2257], ["N", 0.0, 0.8333, 0.2257], ["N", 1.0, 0.3333, 0.2257], ["H", 0.3333, 1.0, 0.2466], ["H", 0.1667, 0.1667, 0.2466], ["H", 0.3333, 0.5, 0.2466], ["H", 0.5, 0.8333, 0.2466], ["H", 0.6667, 0.6667, 0.2466], ["H", 0.6667, 0.1667, 0.2466], ["H", 0.8333, 0.5, 0.2466], ["H", 0.0, 0.8333, 0.2466], ["H", 1.0, 0.3333, 0.2466], ["Sn", 0.1426, 0.3438, 0.8929], ["Ti", 0.0741, 0.2611, 0.7798], ["N", 0.6786, 0.6951, 0.6551], ["N", 0.0712, 0.2751, 0.7062], ["Sn", 0.831, 0.0754, 0.8903], ["Ti", 0.834, 0.655, 0.646], ["O", 0.7607, 0.9057, 0.9139], ["N", 0.333, 0.1669, 0.6155], ["O", 0.2748, 0.8272, 0.9185], ["Ti", 0.3712, 0.4862, 0.7394], ["N", 0.6739, 0.1011, 0.8071], ["Ti", 0.2909, 0.9735, 0.9402], ["O", 0.961, 0.67, 0.7393], ["N", 0.94, 0.2646, 0.8107], ["N", 0.6293, 0.5819, 0.8233], ["O", 0.8339, 0.4514, 0.794], ["O", 0.4916, 0.0003, 0.6131], ["O", 0.1915, 0.028, 0.9184], ["Ti", 0.8163, 0.289, 0.7854], ["O", 0.2085, 0.407, 0.8007], ["Sn", 0.5054, 0.1757, 0.6368], ["O", 0.0861, 0.9724, 0.7505], ["O", 0.6537, 0.3503, 0.9167], ["O", 0.2457, 0.5482, 0.7535], ["O", 0.0195, 0.0851, 0.8025], ["N", 0.5121, 0.8366, 0.6534], ["O", 0.7786, 0.7516, 0.759], ["O", 0.4974, 0.515, 0.6117], ["O", 0.1824, 0.8479, 0.6135], ["Sn", 0.1834, 0.6572, 0.9407], ["O", 0.6671, 0.3207, 0.6115], ["O", 0.5119, 0.1241, 0.7069], ["O", 0.0085, 0.481, 0.6111], ["N", 0.4347, 0.4086, 0.712], ["Sn", 0.7775, 0.0772, 0.7311], ["O", 0.4382, 0.7508, 0.7924], ["N", 0.5115, 0.4964, 0.9609], ["O", 0.8084, 0.1636, 0.6114], ["O", 0.1835, 0.826, 0.9645], ["Ti", 0.8148, 0.977, 0.947], ["O", 0.1384, 0.677, 0.7824], ["O", 0.6936, 0.3365, 0.9675], ["Sn", 0.9882, 0.6336, 0.8152], ["O", 0.1615, 0.1774, 0.6565], ["O", 0.6854, 0.8368, 0.9653], ["Ti", 0.7823, 0.6094, 0.7326], ["O", 0.4865, 0.0434, 0.9575], ["O", 0.9771, 0.0097, 0.6964], ["O", 0.8279, 0.0187, 0.656], ["O", 0.3154, 0.9794, 0.6592], ["Ti", 0.5373, 0.6802, 0.6343], ["Sn", 0.3307, 0.8235, 0.6356], ["Sn", 0.5269, 0.9966, 0.7783], ["O", 0.0183, 0.3846, 0.87], ["O", 0.1816, 0.2958, 0.8541], ["Sn", 0.8329, 0.3377, 0.635], ["O", 0.3317, 0.6443, 0.9633], ["O", 0.0194, 0.5141, 0.9599], ["O", 0.8392, 0.6605, 0.6105], ["O", 0.3431, 0.969, 0.772], ["Ti", 0.3328, 0.9966, 0.6996], ["N", 0.869, 0.0432, 0.8525], ["O", 0.2066, 0.3736, 0.6134], ["Sn", 0.3413, 0.4793, 0.9436], ["O", 0.194, 0.6433, 0.6554], ["N", 0.4969, 0.3173, 0.6637], ["Ti", 0.9326, 0.916, 0.7768], ["O", 0.652, 0.847, 0.6103], ["O", 0.7002, 0.9213, 0.7025], ["O", 0.5, 0.5486, 0.7666], ["O", 0.6845, 0.4233, 0.7211], ["O", 0.013, 0.8224, 0.7912], ["N", 0.4545, 0.6435, 0.7131], ["Ti", 0.8152, 0.0616, 0.8172], ["Sn", 0.6669, 0.1953, 0.938], ["O", 0.9931, 0.021, 0.9618], ["Ti", 0.5177, 0.2985, 0.7026], ["Sn", 0.6059, 0.7506, 0.7734], ["Ti", 0.817, 0.8557, 0.6836], ["O", 0.6936, 0.1253, 0.9033], ["O", 0.1858, 0.317, 0.9635], ["Sn", 0.1219, 0.1314, 0.7252], ["O", 0.7883, 0.1314, 0.9607], ["N", 0.6035, 0.5479, 0.8445], ["Sn", 0.0823, 0.074, 0.8449], ["O", 0.006, 0.9998, 0.6107], ["O", 0.2285, 0.5268, 0.9163], ["Ti", 0.9969, 0.1791, 0.6705], ["O", 0.2923, 0.3244, 0.9153], ["O", 0.2847, 0.1233, 0.9632], ["N", 0.7454, 0.6903, 0.703], ["O", 0.6933, 0.1704, 0.7546], ["Ti", 0.2541, 0.6016, 0.7893], ["O", 0.8405, 0.4979, 0.6555], ["O", 0.2862, 0.1296, 0.7077], ["Ti", 0.527, 0.5684, 0.6898], ["Sn", 0.6732, 0.4829, 0.9453], ["Ti", 0.1591, 0.5009, 0.6332], ["Sn", 0.1404, 0.9942, 0.6356], ["Ti", 0.0858, 0.3867, 0.8347], ["O", 0.3858, 0.5231, 0.6577], ["Sn", 0.4808, 0.8318, 0.6983], ["O", 0.2161, 0.2866, 0.754], ["O", 0.8303, 0.6497, 0.9611], ["O", 0.7604, 0.885, 0.7988], ["Ti", 0.6811, 0.997, 0.6356], ["O", 0.9746, 0.3344, 0.7605], ["O", 0.008, 0.3386, 0.6525], ["Sn", 0.1457, 0.8271, 0.7573], ["O", 0.605, 0.9061, 0.752], ["O", 0.1527, 0.568, 0.8253], ["N", 0.011, 0.1639, 0.9136], ["O", 0.9744, 0.8331, 0.658], ["Sn", 0.0411, 0.4531, 0.7216], ["O", 0.9311, 0.0743, 0.7539], ["O", 0.2296, 0.8486, 0.7204], ["N", 0.922, 0.2279, 0.7041], ["Sn", 0.3493, 0.3415, 0.6381], ["O", 0.3205, 0.6626, 0.6108], ["O", 0.6689, 0.1585, 0.6532], ["Ti", 0.1526, 0.1494, 0.9368]]}, "definitions": "The barrier for holes is the channel's valence edge less the insulator's, and that for electrons is the insulator's conduction edge less the channel's. By our own rule, the glass's valence edge passes over one filled level for every 20 anions, which in oxides usually puts it 0.2 to 0.7 eV under the highest, and with nitrogen can put it further. Its conduction edge passes over up to as many empty levels that are spread over fewer than ten atoms.", "run_times": ["r²SCAN and HSE06 on the channel's crystal (4 atoms): 11 s on 16 vCPUs (Intel Xeon).", "melt, quench and vibrations of the glass with PET-MAD, 6 runs (107 atoms): 877 to 2,845 s each on 4 vCPUs (AMD EPYC, Intel Xeon).", "r²SCAN relaxation of the glass in the DFT code, 6 runs (107 atoms): 274 to 1,668 s each on 16 vCPUs (AMD EPYC, Intel Xeon).", "levels of the glass in the DFT code, once with HSE06 and twice with dielectric-dependent PBE0, 6 runs (107 atoms): 598 to 853 s each on 16 vCPUs (Intel Xeon).", "melt and quench of the insulator on the channel with PET-MAD, 10 runs (289 atoms): 1,271 to 1,899 s each on 16 vCPUs (AMD EPYC).", "r²SCAN relaxation of the stack in the DFT code, 10 runs (379 atoms): 464 to 1,783 s each on 16 vCPUs (AMD EPYC, Intel Xeon)."]}